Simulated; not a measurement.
{"formula": "Ca2YScTe4", "space_group": "P2/m", "property": "plasma frequency and Fermi velocity", "method": {"name": "r²SCAN+rVV10", "program": "The DFT code and BoltzTraP2 26.3.1", "known_error": "In our tests on 28 metals, its plasma frequencies missed the measured ones by 13% in the median and were mostly too high, most of all in the magnets Fe and FeSn, at 1.7 and 2.6 times the measured."}, "notes": ["BoltzTraP2 interpolated the bands from 1744 irreducible k-points. The sums over the Fermi surface are at 300 K, without spin–orbit coupling. The plasma frequency is Drude's, unscreened. All electrons are taken to have one mean free path λ, which isn't calculated. Correlations that make electrons heavier are left out."], "values": {"plasma_frequency_eV": 3.53, "rms_fermi_velocity_1e5_m_per_s": 5.32, "resistivity_times_mean_free_path_1e-16_ohm_m2": 22.0, "lowest_plasma_frequency_eV": 2.81, "highest_plasma_frequency_eV": 3.93, "resistivity_times_mean_free_path_along_best_axis_1e-16_ohm_m2": 18.3, "resistivity_times_mean_free_path_along_worst_axis_1e-16_ohm_m2": 33.4}, "structure": {"cell": {"a": 7.485, "b": 4.321, "c": 7.621, "beta": 109.06}, "sites": [["Ca", "1a", 0, 0, 0], ["Ca", "1e", 0.5, 0.5, 0], ["Y", "1f", 0, 0.5, 0.5], ["Sc", "1g", 0.5, 0, 0.5], ["Te", "2m", 0.2543, 0, 0.7421], ["Te", "2n", 0.2608, 0.5, 0.2629]], "relaxed_in": "r²SCAN+rVV10", "starting_structure": "a calculated one from the Alexandria database"}, "ground_state": {"method": "r²SCAN+rVV10", "program": "dft", "energy_above_hull_meV_per_atom": 51, "magnetic_order": "none"}, "notes_on_the_results": {"notes": ["The plasma frequency is 3.93 eV along a, 3.76 along b and 2.81 normal to the ab plane, with a root mean square of 3.53. On their own k-mesh, these sums have 0.49 states per eV and atom at the Fermi level.", "The resistivity times λ is 18.3 × 10⁻¹⁶ Ω m² along a, 19.4 along b and 33.4 normal to the ab plane, with a harmonic mean of 22.0."]}, "run_times": {"this_property": ["r²SCAN+rVV10 single point with band energies, 7 runs (8 atoms, 200 k-points): from 13 s (bands at 99 k-points) to 41 s (bands at 1,744 k-points) on 16 vCPUs (AMD EPYC), summing to 2.4 min.", "BoltzTraP2, band interpolation and Boltzmann transport, 4 runs (8 atoms, 4 bands): from 3 s (99 irreducible k-points) to 12 s (1,744 irreducible k-points) on 4 vCPUs (AMD EPYC), summing to 22 s.", "Together these used 40 vCPU-minutes."]}}